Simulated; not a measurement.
{"formula": "Ba5Bi3F", "space_group": "I4/mcm", "property": "orbital make-up of the electronic states", "method": {"name": "r²SCAN+rVV10, with Löwdin's projections of the states", "program": "our DFT code", "known_error": "In our tests on 61 crystals, our DFT code and VASP agreed within 0.05 eV on a centre and 1 point on a share nine times in ten, but another choice of orbitals often changes a share by 10 to 60% of itself, and typically moves a centre by 0.1 eV, or by 0.3 for an early metal's d and 0.7 for a metal's p."}, "notes": ["Our DFT code projects the states on free atoms' orbitals, made orthogonal by Löwdin's method, and our own script averages over energy, so counts and shares are approximate.", "A shell's centre is the mean energy of the middle 80% of its filled states, over all its element's atoms, and its marks are the means around their 10% and 90% points. Its count includes its share of the bonds, so a formally empty shell has one too.", "What a shell has below the lowest energy that is counted, as in the 2s bands of N, O and F, is left out, so its count can be short.", "Energies are from the valence-band top, and states are counted down to −12 eV, or −17 for Ba 5p and Bi 6s. A shell may have gaps between its marks, so its centre is a mean and needn't be a level. Weight in a distant band can pull a mark far out, and the centre too.", "The shares of the highest filled and the lowest empty state are means over any states that are degenerate with them. Those within 0.3 eV can differ, since a flatter band nearby can outweigh that state.", "The rest of the states lies in shells that aren't named, such as most elements' outer s, or in no orbital, as between the atoms. Most metals' empty p shells aren't projected on, so their neighbours' counts and shares take in part of that weight.", "The empty d shell of Ba is projected on for the shares, and not for the counts.", "The d shell of Ba is wide enough to take in part of the neighbours' states, so its weight in the filled states can be too high.", "These states are calculated without spin–orbit coupling, which would split Ba 5p and Bi 6p, and could mix or swap the make-up of the band edges.", "The remaining notes are on the crystal's structure and ground state.", "The ground state's two gaps alone don't show whether spin–orbit coupling has inverted the bands.", "Without spin–orbit coupling, the gap in r²SCAN+rVV10 of a compound of Pb, Bi or Po can be far wider than the real one, as it is in PbTe and Bi₂Te₃.", "With spin–orbit coupling a gap in r²SCAN+rVV10 is usually too narrow, unless the bands are inverted, so it needn't be nearer the real one than the gap without."], "values": {"filled_shells": {"Ba 5p": {"electrons_per_atom": 6.0, "centre_eV": -13.97, "lower_mark_eV": -14.3, "upper_mark_eV": -13.7}, "Bi 6s": {"electrons_per_atom": 1.8, "centre_eV": -9.74, "lower_mark_eV": -10.1, "upper_mark_eV": -9.6}, "Bi 6p": {"electrons_per_atom": 4.8, "centre_eV": -1.25, "lower_mark_eV": -2.0, "upper_mark_eV": -0.5}, "F 2p": {"electrons_per_atom": 5.7, "centre_eV": -6.83, "lower_mark_eV": -6.9, "upper_mark_eV": -6.8}}, "shares_within_0.3_eV_of_the_valence_band_top_percent": {"Bi 6p": 65, "Ba 5d": 29, "F 2p": 1, "the rest": 5}, "shares_within_0.3_eV_of_the_conduction_band_bottom_percent": {"Ba 5d": 86, "Bi 6p": 4, "F 2p": 1, "the rest": 9}, "shares_of_the_highest_filled_state_percent": {"Bi 6p": 73, "Ba 5d": 21, "F 2p": 2, "the rest": 4}, "shares_of_the_lowest_empty_state_percent": {"Ba 5d": 89, "Bi 6p": 2, "the rest": 8}}, "structure": {"cell": {"a": 9.54, "c": 15.502}, "sites": [["Ba", "4c", 0, 0, 0], ["Ba", "16l", 0.152, 0.652, 0.1434], ["Bi", "4a", 0, 0, 0.25], ["Bi", "8h", 0.3482, 0.8482, 0], ["F", "4b", 0, 0.5, 0.25]], "relaxed_in": "r²SCAN+rVV10", "starting_structure": "a calculated one from the Alexandria database"}, "ground_state": {"method": "r²SCAN+rVV10", "program": "our DFT code", "energy_above_hull_meV_per_atom": 0, "magnetic_order": "none"}, "notes_on_the_results": {"notes": ["The highest energy at which Ba 5p holds most of the states is −13.68 eV, and the next band begins 3.60 eV above that."]}, "run_times": {"this_property": ["Our DFT code, r²SCAN+rVV10 single point with density of states, 2 runs (18 atoms, 4×4×4 k-mesh, 7×7×7 k-mesh for the density of states): 45 to 49 s each on 16 vCPUs (AMD EPYC).", "Of these, the runs added for the analysis of the shells (methods run: r²SCAN+rVV10) used 12 vCPU-minutes.", "Of these, the runs added for the analysis of the band edges (methods run: r²SCAN+rVV10) used 13 vCPU-minutes.", "A calculation may also rest on runs that weren't added for it."]}}